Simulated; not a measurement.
{"formula": "Ca2BiVO6", "space_group": "Cmc2_1", "property": "point defect", "of": {"defect": "Bi vacancy"}, "method": {"name": "r²SCAN supercell at one k-point, searched from several starting structures in PBEsol, corrected for its size, and set against HSE06's band edges", "program": "VASP 6.6.1, with our DFT code for the band edges and the permittivity, and pydefect 0.10.1 for the correction", "known_error": "This sort of defect wasn't checked systematically, but donors' levels deeper than 0.1 eV were 0.4 eV from measured ones on average, and anion vacancies' 0.6 eV, and localised holes were up to 0.8 eV too deep; formation energies were 0.5 eV off for Schottky and Frenkel pairs, nearly all in halides, and a like calculation of neutral oxygen vacancies was 0.8 eV off."}, "notes": ["Charges from +3 to −3 were calculated, in a supercell of 80 atoms whose images lie 10.5 Å apart. There, at one mean-value k-point, away from Γ, VASP relaxed 46 defect structures with PBEsol, and then, with r²SCAN, the best at each charge that the defect held. A relaxation stops, often at its first step in the second functional, once it is predicted to gain under 4 meV more in the first or 8 meV in the second, and that gain is counted. One that runs out of steps may have up to 50 meV left. The size correction (after Kumagai and Oba) uses a static permittivity of 9.9 to 15.7 by axis.", "At a charge of −1 or above, the vacancy's holes can bond the anions around it in many ways. So further starting structures brought those anions together, or moved one towards the empty site. The most promising new structures, if any, were also relaxed in r²SCAN, and count where it finds them clearly lower. A still lower one isn't ruled out."], "caution": "Some of these results are doubtful; see the notes after them.", "structure": {"cell": {"a": 8.877, "b": 11.937, "c": 5.545}, "sites": [["Ca", "8b", 0.1965, 0.1064, 0], ["Bi", "4a", 0, 0.4099, 0.0139], ["V", "4a", 0, 0.1836, 0.4523], ["O", "4a", 0, 0.0534, 0.3216], ["O", "4a", 0, 0.1825, 0.7621], ["O", "8b", 0.1525, 0.496, 0.7532], ["O", "8b", 0.1559, 0.2475, 0.3343]], "relaxed_in": "r²SCAN", "starting_structure": "a calculated one from the Materials Project"}, "values": {"host_band_gap_eV": 4.2, "stable_charges": null, "transition_levels": [{"charges": "+2/+1", "above_valence_band_eV": 0.39, "below_conduction_band_eV": 3.82}, {"charges": "+1/0", "above_valence_band_eV": 1.01, "below_conduction_band_eV": 3.2}, {"charges": "0/-1", "above_valence_band_eV": null, "below_conduction_band_eV": null}, {"charges": "-1/-2", "above_valence_band_eV": null, "below_conduction_band_eV": null}, {"charges": "-2/-3", "above_valence_band_eV": 2.3, "below_conduction_band_eV": 1.9, "kind": "hole localised at the defect"}], "formation_energy_with_fermi_level_at_valence_band_top_eV": {"+3": 3.76, "+2": 3.37, "+1": 3.76, "0": 4.76, "-1": null, "-2": 7.33, "-3": 9.62}, "formation_energy_with_fermi_level_in_mid_gap_eV": 3.12, "growth_for_these_energies": {"favours_the_defect": "most", "chemical_potentials_from_elements_at_0_K_eV": {"Bi": -2.1}, "in_equilibrium_with": ["O₂ gas at 1000 K and 1 bar", "solid Ca₁₀V₆O₂₅ from the Materials Project", "solid CaO from the Materials Project"]}, "opposite_growth": {"chemical_potentials_from_elements_at_0_K_eV": {"Bi": 0.0}, "in_equilibrium_with": ["elemental Bi"], "adds_to_formation_energy_eV": 2.1}, "unpaired_electrons": {"+2": 1, "+1": 0, "0": 1, "-1": 0, "-2": 1, "-3": 0}, "capture_of_a_carrier": {"charge_before": -2, "captures": "electron", "zero_phonon_line_eV": 1.9, "relaxation_energy_eV": 0.89, "mean_phonon_energy_meV": 46, "huang_rhys_factor": 19.4, "classical_barrier_to_nonradiative_capture_eV": 0.29, "emission_peak_if_radiative_eV": 1.02, "emission_width_at_300_K_eV": 0.56}}, "ground_state": {"method": "r²SCAN", "program": "our DFT code", "energy_above_hull_meV_per_atom": 0, "magnetic_order": "none"}, "notes_on_the_results": {"notes": ["Aligned by the mean electrostatic potential, HSE06's valence-band top lies 0.43 eV below r²SCAN's, and its conduction-band bottom 0.55 eV above r²SCAN's, whose gap is 3.22 eV with the supercell's settings. These values leave out spin–orbit coupling, which hardly changes the ground state's gap. Unless it is said below, a deep level stays put while those edges move, so its depth changes by that edge's shift.", "The charges' crossing (0/−3) lies 1.62 eV above the valence-band top. At the level (−2/−3) the hole is localised on a single O (one with 1 Bi and 2 Ca neighbours). Its energy is taken from the orbital that it empties, in the distorted cell with that orbital filled, since r²SCAN would spread it out, and moves with the valence-band top from r²SCAN to HSE06.", "At a charge of −3, its 4 nearest O (at first 2.20 to 2.23 Å away) move about 0.25 Å outwards. At a charge of 0, with one unpaired electron and 91% of the atoms' spin on two O, one O atom nearby moves 1.0 Å, and then has 1 O at 1.34 Å, while one other O atom moves 0.6 Å. At a charge of +1, one O atom nearby moves 2.7 Å, into the empty site, and then has 1 O at 1.47 Å, while one other O atom moves 1.6 Å towards the site, and 3 atoms have between them formed 2 O–O bonds of 1.46 Å. At a charge of +2, with one unpaired electron and 91% of the atoms' spin on three O, one O atom nearby moves 2.7 Å, into the empty site, and then has 1 O at 1.37 Å, while one other O atom moves 1.6 Å towards the site, and 3 atoms have between them formed 2 O–O bonds of 1.36 Å. At a charge of −2 the defect has the localised hole. 77% of its orbital is on one O. The O's bond to Bi, of 2.10 Å, lengthens by 0.14 Å, and its 2 bonds to Ca, of 2.17 Å, lengthen by between 0.11 and 0.14 Å.", "At a charge of −1 it or the atoms near it can rearrange, but the best such structure that was found misses being stable by 0.32 eV where it comes nearest: one O atom nearby moves 1.1 Å, and then has 1 O at 1.52 Å.", "At a charge of −2 the defect can capture an electron from the conduction-band bottom, which frees 1.90 eV. The atoms then move, by 2.9 amu^½ Å in mass-weighted distance, and give 0.89 eV to phonons, so the emission peaks at 1.02 eV. Of that relaxation, 0.27 eV is the correction for the cell's size, mostly for the ions' polarisation beyond it. The motion and its forces are only those within the cell. By the forces that set off that motion, the phonons' mean energy is 46 meV, and so the Huang–Rhys factor is 19. That makes the band 0.47 eV wide at half its height in the cold, and 0.56 eV at 300 K. The two states' parabolas cross 0.29 eV up, which is the classical barrier to capture without light. Any error in HSE06's gap passes into these energies. Stiff modes rule the phonons' mean energy, so the Huang–Rhys factor is a lower bound. The electron is taken from its band's edge, though by this method it first traps itself in this crystal, by 0.94 eV, which would lower the zero-phonon line by as much. In our tests in GaN, this method's emission peaks were 0.15 to 0.9 eV too low.", "The closed shell at a charge of −1 came out unstable beside a stable open one, from whose structure it wasn't started. So a lower form or spin of it may have been missed, and its energy and levels aren't settled. By this method a hole also traps itself in the perfect crystal, by 0.37 eV, so no more than the rest of its depth binds it to the defect.", "These numbers aren't settled, and are only for information. The charges that came out stable are +2, +1, 0, −2 and −3. With the Fermi level at the valence-band top, the formation energy came out at 6.36 eV at a charge of −1. Counted from the valence-band top, the runs put the level (0/−2) at 1.28 eV.", "O₂ is taken as no richer than at 1000 K and 1 bar, and all else is at 0 K. With the Fermi level less than 1.00 eV below the conduction-band bottom its energy is below zero, so it would form until it had pushed the Fermi level back.", "At a charge of +3, where it isn't stable, the last carriers may be the band's own, which only so small a cell holds near the defect. The size correction reaches 2.4 eV, so the energy at a charge of −3 is less sure. The level (+2/+1) lies inside r²SCAN's own valence band, and would leave the gap if it moved with that edge to HSE06's. By this method, the last hole at a charge of +2 is bound hardly more deeply, if at all, than one that traps itself in the perfect crystal, which gains 0.37 eV with its self-interaction avoided. So it may belong or pass to the host, and that charge may not be stable. Only the nearest neighbours are listed, so longer bonds may be left out. In such a compound of Bi and V, HSE06's gap may be too wide as well as too narrow, and the levels' depths err with it. The edges' error also passes into the formation energies of charged states, and of those with a shallow or localised carrier.", "The remaining notes are on the crystal's structure and ground state.", "Without spin–orbit coupling, a wide gap in r²SCAN of an oxide of Bi is typically within about 10% of the measured edge of absorption."]}, "run_times": {"this_property": ["Our DFT code, r²SCAN single point (20 atoms, 36 k-points): 10 s on 4 vCPUs (AMD EPYC 9R45).", "Our DFT code, HSE06 single point with band energies (20 atoms, 36 k-points, bands at 4 k-points): 1.8 min on 16 vCPUs (AMD EPYC).", "Our DFT code, r²SCAN single point with band energies (20 atoms, 64 k-points, bands at 4 k-points): 21 s on 4 vCPUs (Intel Xeon 6975P-C).", "Our DFT code, r²SCAN DFPT Γ-point phonons, permittivity and Born charges with their ground state (20 atoms, 36 k-points, further k-points of its own for the field's response): 6 s on one H100 GPU.", "pydefect, finite-size charge corrections, 60 runs: 2 to 6 s each on 4 vCPUs, summing to 2.6 min.", "Its runs, timed or not, include those on the perfect crystal, and any on an element, but not those behind its hull of competing phases."]}}